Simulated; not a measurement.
{"formula": "CaYbInSe4", "space_group": "Pnma", "property": "electric field gradients and quadrupole couplings", "method": {"name": "r²SCAN+rVV10", "program": "dft", "known_error": "In our tests on 74 crystals, none a known magnet or with a U, 83 quadrupole couplings lay typically 10% from the measured ones, but small ones can be far off, and in four salts with nearly degenerate d orbitals Fe's Mössbauer splittings were mostly 1.6 to 3 times too large."}, "notes": ["The gradients are for atoms at rest. Vzz is the tensor's principal value of largest size. A coupling is the size of eQVzz/h, for the isotope's tabulated quadrupole moment Q (Stone, IAEA, INDC(NDS)-0833, 2021). A site's number counts its element's sites in the structure's order.", "Spin–orbit coupling is left out, which can move the gradients at and beside Yb and In. In our tests it moved some heavy elements' by next to nothing, and Bi's in Bi₂Se₃ by over half.", "The gradients are those of the magnetic state, whose order, uneven filling of the orbitals or slight distortion can give a site a gradient or an asymmetry that the structure's symmetry forbids. Where it makes a site's atoms differ, the largest is given. An NQR line leaves out the hyperfine field of that order, which would split it.", "The remaining notes are on the crystal's structure and ground state.", "r²SCAN binds trivalent Yb too weakly, by about 0.6 eV for each Yb atom beyond its usual error, and divalent YbCl₂ by 0.4, in our tests against measurement. It also puts Yb's filled 4f levels too high, which narrows the gap of a compound of divalent Yb or closes it.", "The ground state's band edges weren't searched for again with spin–orbit coupling, so its gap with that may be too wide. The ground state's two gaps alone don't show whether spin–orbit coupling has inverted the bands.", "Beside the open 4f shell of trivalent Ce, Eu or Yb, the gap in r²SCAN+rVV10 usually opens at the 4f levels, and was 4 to 8 times too narrow in our tests on five oxides.", "r²SCAN+rVV10 can choose the wrong magnetic order, or give one to a crystal that really has none."], "values": {"sites": {"Ca": {"Vzz_1e21_V_per_m2": 0.22, "asymmetry": 0.75, "isotope": "43Ca", "quadrupole_coupling_size_MHz": 0.213, "highest_NQR_line_MHz": 0.043}, "Yb": {"Vzz_1e21_V_per_m2": null}, "In": {"Vzz_1e21_V_per_m2": 4.24, "asymmetry": 0.69, "Vzz_axis": "at 79° to its shortest bond (to Se)", "isotope": "115In", "quadrupole_coupling_size_MHz": 79.2, "highest_NQR_line_MHz": 12.7}, "Se1": {"Vzz_1e21_V_per_m2": 16.7, "asymmetry": 0.17}, "Se2": {"Vzz_1e21_V_per_m2": 21.0, "asymmetry": 0.12}, "Se3": {"Vzz_1e21_V_per_m2": 19.3, "asymmetry": 0.31}}}, "structure": {"cell": {"a": 14.218, "b": 8.276, "c": 6.855}, "sites": [["Ca", "4c", 0.2325, 0.25, 0.4937], ["Yb", "4a", 0, 0, 0], ["In", "4c", 0.4091, 0.25, 0.9091], ["Se", "4c", 0.0742, 0.25, 0.7621], ["Se", "4c", 0.413, 0.25, 0.2805], ["Se", "8d", 0.1656, 0.5056, 0.232]], "relaxed_in": "r²SCAN+rVV10", "starting_structure": "a calculated one from the Materials Project"}, "ground_state": {"method": "r²SCAN+rVV10", "program": "dft", "energy_above_hull_meV_per_atom": 43, "magnetic_order": "antiferromagnetic"}, "notes_on_the_results": {"notes": ["In 10²¹ V/m², Vzz comes out as +4.3 (asymmetry 0.12) at Yb. That isn't given as a value, since the f shell may be partly filled, and this calculation can't be relied on for which of its orbitals are filled.", "By Löwdin's projections, In's p orbital along the axis of Vzz holds 0.51 electrons, and the two across it 0.54 each on average. These counts move charge from anions to cations, so they compare only between sites with like neighbours, and to about 0.03 electron. In our tests an imbalance of under 0.2 electron followed the gradient poorly."]}, "run_times": {"this_property": ["r²SCAN+rVV10 single point with electric field gradients (56 atoms, 60 k-points, spin-polarised): 88 min on 16 vCPUs (AMD EPYC).", "r²SCAN+rVV10 single point (56 atoms, 60 k-points, spin-polarised): 36 min on 16 vCPUs (AMD EPYC).", "Together these used 33 vCPU-hours."]}}